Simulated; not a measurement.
{"formula": "BaPt2Zn4", "space_group": "P4_2/mnm", "property": "Bader charges", "method": {"name": "r²SCAN, with Bader's analysis of the density", "program": "our DFT code", "known_error": "In our tests on over 100 crystals, our DFT code's and VASP's mean charges of an element differed by 0.01 e in the median, and by about 0.3 e at most, in perchlorates, where our DFT code's match a calculation with all the electrons."}, "notes": ["A Bader charge is not an oxidation state: in a salt it's usually smaller, and in an alloy it also counts how the atoms share the space.", "Our own script averages the atoms' charges, and gives any maximum of the density on a bond between two like atoms of a non-metal or metalloid to those atoms.", "Electrons between the atoms, as in an electride, count as an atom's unless the density has a maximum there.", "The values leave out spin–orbit coupling."], "structure": {"cell": {"a": 7.954, "c": 4.091}, "sites": [["Ba", "2a", 0, 0, 0], ["Pt", "4f", 0.2738, 0.2738, 0], ["Zn", "8i", 0.1487, 0.5854, 0]], "relaxed_in": "r²SCAN", "starting_structure": "a calculated one from the Alexandria database"}, "values": {"mean_charges_e": {"Ba": 1.28, "Pt": -1.19, "Zn": 0.28}, "mean_basin_volumes_Å3": {"Ba": 23.1, "Pt": 24.5, "Zn": 14.3}}, "ground_state": {"method": "r²SCAN", "program": "our DFT code", "energy_above_hull_meV_per_atom": 4, "magnetic_order": "none"}, "run_times": {"this_property": ["Our DFT code, r²SCAN single point with Bader charges (14 atoms, 350 k-points): 40 s on 4 vCPUs (AMD EPYC)."]}}